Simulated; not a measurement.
{"material": "amorphous Ta₄₄Ti₃₀Si₂₁La₅ oxide", "family": "optical oxide films and glasses", "design": {"base": "Ta", "second": "La", "second_percent": 5, "third": "Ti", "third_percent": 30, "fourth": "Si", "fourth_percent": 21}, "nominal_atomic_percent": {"La": 1.56, "O": 68.7, "Si": 6.57, "Ta": 13.77, "Ti": 9.39}, "method": "One cell of this glass, which learned potentials quenched from the melt and DFT then relaxed. One cell's values scatter about the glass's. Springs kept the hot anions from pairing. So fast a quench leaves more disorder than a real glass has, and the composition may really crystallise or unmix. VASP then calculated the cells in r²SCAN+rVV10 at one k-point, without spin. A cell counts as relaxed if no force is over 0.15 eV/Å. A learned potential proposes how the ions follow a strain or a field, and directions in which it slides are pinned. That can leave one cell's modulus a fifth too high. The moduli are Voigt's averages, an upper bound. Neighbours are counted within 1.32 times the cation's usual distance to its three nearest anions, and their means are over the cations. The mean bond length averages each kind of bond's median. The formation energy is from the elements' crystals and molecules, whose runs had their own cutoff and k-meshes, with no correction. The electrons' responses are plain r²SCAN's. The spectrum is of independent electrons on a finer mesh, with the empty bands raised by HSE06's shift. Tauc's line is fitted where α is 30,000 to 200,000 per cm, and no gap is given where it ends well below the cells' lowest transitions. The index is at 633 nm, from ε∞ in a finite field, with that spectrum's dispersion.", "check_against_measurements": {"summary": "Against measurements on dense films and bulk glasses of oxides and oxynitrides, this method's mean error, and its root-mean-square error in a change, were: density 1% low and 5% (45 cases); Young's modulus 18% low and 21% (29 cases); index 1% high and 3% (34 cases); dielectric constant κ 3% low and 37% (76 cases); Tauc gap 13% low and 23% (31 cases, and 1 with no value). Over amorphous materials of all sorts, they were 1% high and 2% for 50 bond lengths, and 1% high and 13% for 53 coordination numbers. No formation energy or thermal conductivity was compared.", "properties": {"density": {"bar": "met", "least_change_taken_as_resolved": "12%"}, "Young's modulus": {"bar": "missed, with an error in a change of 21% (23% among films), against a bar of 11% and 64% for predicting no change", "least_change_taken_as_resolved": "26%"}, "refractive index": {"bar": "missed, with an error in a change of 4.1% among films, against a bar of 3.5% and 19% for predicting no change", "least_change_taken_as_resolved": "7%"}, "dielectric constant κ": {"bar": "missed, with an error in a change of 37% (45% among films), against a bar of 15% and 90% for predicting no change", "least_change_taken_as_resolved": "57%"}, "Tauc gap": {"bar": "missed, with an error in a change of 23%, against a bar of 9% and 39% for predicting no change", "least_change_taken_as_resolved": "26%"}, "mean bond length": {"bar": "missed, with an error in a change of 2.7% among films, against a bar of 2% and 22% for predicting no change", "least_change_taken_as_resolved": "4%"}, "mean coordination number": {"bar": "missed, with an error in a change of 13% (15% among films), against a bar of 10% and 69% for predicting no change", "least_change_taken_as_resolved": "17%"}}}, "atoms_in_the_cell": {"La": 2, "O": 70, "Si": 7, "Ta": 14, "Ti": 9}, "density_g_per_cm3": 5.659, "youngs_modulus_gpa": 90.489, "mean_coordination": 5.375, "mean_bond_length_angstrom": 1.929, "formation_energy_ev_per_atom": -3.116, "static_dielectric_constant": 17.303, "refractive_index": 2.053, "tauc_gap_ev": 4.5, "bulk_modulus_gpa": 81.577, "shear_modulus_gpa": 34.403, "electronic_dielectric_constant": 4.047, "hse06_gap_between_levels_at_gamma_ev": 4.173, "failures": [], "structure_from_the_learned_potential": {"cubic_cell_side_angstrom": 11.03, "positions_angstrom": {"La": [[3.684, 1.72, 2.314], [1.477, 3.851, 5.644]], "O": [[5.849, 5.227, 8.082], [1.136, 2.13, 10.886], [6.286, 3.879, 10.325], [4.54, 3.617, 4.303], [10.195, 2.171, 9.083], [4.216, 0.1, 8.582], [10.796, 10.641, 11.024], [0.89, 6.92, 0.401], [1.83, 4.868, 1.919], [6.034, 0.953, 10.431], [6.994, 8.284, 8.95], [10.397, 5.198, 1.034], [8.584, 3.093, 3.097], [5.153, 9.59, 10.494], [4.33, 4.025, 1.742], [8.491, 6.829, 5.169], [10.687, 2.566, 6.338], [1.428, 10.015, 4.355], [8.899, 6.28, 2.716], [2.578, 8.408, 2.627], [1.695, 0.307, 9.128], [8.138, 10.885, 0.963], [10.837, 8.225, 4.993], [8.48, 10.434, 9.554], [8.274, 2.291, 0.535], [6.917, 4.711, 4.572], [3.395, 2.344, 6.256], [10.0, 0.862, 2.614], [8.595, 4.241, 7.242], [1.817, 0.246, 6.631], [5.32, 8.044, 1.621], [8.676, 5.508, 10.208], [5.958, 7.611, 6.639], [7.535, 2.188, 8.743], [9.791, 8.181, 9.977], [6.784, 4.986, 1.946], [0.276, 4.466, 9.702], [6.018, 6.521, 10.44], [1.165, 7.056, 8.975], [5.917, 7.002, 3.941], [1.547, 1.98, 3.963], [8.426, 1.013, 6.6], [3.936, 6.168, 2.863], [1.658, 0.314, 1.947], [0.456, 6.837, 3.008], [1.748, 6.217, 5.139], [2.233, 9.28, 10.765], [10.426, 9.702, 7.581], [9.096, 7.124, 7.641], [10.183, 8.941, 2.024], [3.893, 7.549, 8.918], [3.376, 6.175, 0.23], [8.2, 8.884, 3.732], [0.14, 5.474, 7.062], [3.594, 8.131, 4.866], [1.754, 8.446, 6.547], [7.884, 8.228, 0.724], [1.639, 2.739, 8.303], [4.538, 10.546, 2.874], [5.969, 2.909, 6.555], [10.202, 10.895, 5.057], [4.308, 2.628, 8.726], [5.092, 1.113, 4.778], [2.843, 5.312, 7.25], [9.981, 4.789, 4.844], [6.282, 1.203, 2.519], [3.573, 0.649, 0.122], [5.888, 9.591, 4.485], [7.653, 0.336, 4.221], [8.077, 9.514, 6.297]], "Si": [[0.587, 2.875, 9.555], [5.937, 0.1, 3.791], [8.619, 10.879, 5.491], [4.714, 0.051, 10.137], [0.631, 5.943, 1.699], [4.824, 2.531, 5.508], [3.358, 5.31, 1.591]], "Ta": [[8.227, 1.482, 2.243], [5.642, 7.057, 8.397], [5.534, 5.086, 3.341], [0.592, 0.469, 3.535], [5.934, 3.335, 8.456], [2.817, 1.243, 7.866], [7.012, 8.084, 5.091], [2.426, 7.532, 10.24], [9.716, 7.784, 3.533], [1.535, 0.155, 10.964], [4.316, 8.575, 3.191], [9.333, 9.464, 0.432], [8.933, 8.846, 8.339], [9.267, 2.475, 7.435]], "Ti": [[9.486, 5.679, 6.499], [0.682, 9.834, 6.217], [10.445, 5.917, 10.341], [6.212, 8.268, 0.129], [1.788, 7.868, 4.396], [8.566, 4.808, 3.735], [7.125, 5.167, 0.08], [1.707, 6.553, 7.113], [7.798, 1.032, 10.258]]}}, "structure_relaxed_by_dft": {"cubic_cell_side_angstrom": 11.018, "positions_angstrom": {"La": [[3.67, 1.724, 2.288], [1.451, 3.837, 5.658]], "O": [[5.823, 5.251, 8.086], [1.14, 2.14, 10.887], [6.346, 3.914, 10.318], [4.543, 3.62, 4.289], [10.184, 2.19, 9.081], [4.216, 0.103, 8.561], [10.754, 10.64, 0.001], [0.894, 6.959, 0.403], [1.828, 4.897, 1.892], [6.02, 0.918, 10.428], [7.016, 8.272, 8.926], [10.36, 5.25, 0.998], [8.586, 3.045, 3.052], [5.114, 9.531, 10.462], [4.32, 4.037, 1.73], [8.494, 6.837, 5.187], [10.65, 2.545, 6.326], [1.441, 9.977, 4.355], [8.888, 6.251, 2.728], [2.562, 8.395, 2.612], [1.686, 0.333, 9.107], [8.08, 10.791, 0.984], [10.836, 8.203, 5.016], [8.468, 10.412, 9.538], [8.294, 2.214, 0.525], [6.942, 4.678, 4.544], [3.391, 2.369, 6.253], [9.992, 0.802, 2.615], [8.566, 4.238, 7.252], [1.821, 0.266, 6.599], [5.412, 8.08, 1.692], [8.679, 5.555, 10.13], [5.938, 7.625, 6.636], [7.512, 2.172, 8.732], [9.815, 8.187, 9.96], [6.782, 4.995, 1.919], [0.291, 4.481, 9.702], [5.977, 6.545, 10.433], [1.116, 7.021, 8.968], [5.907, 6.957, 3.978], [1.559, 1.982, 3.952], [8.388, 1.008, 6.596], [3.954, 6.2, 2.832], [1.654, 0.301, 1.945], [0.447, 6.82, 3.017], [1.725, 6.21, 5.15], [2.205, 9.297, 10.728], [10.421, 9.714, 7.573], [9.111, 7.113, 7.632], [10.183, 8.905, 2.048], [3.832, 7.553, 8.847], [3.384, 6.209, 0.212], [8.175, 8.862, 3.71], [0.146, 5.462, 7.062], [3.58, 8.106, 4.869], [1.767, 8.436, 6.566], [7.925, 8.108, 0.682], [1.642, 2.758, 8.292], [4.498, 10.54, 2.905], [5.965, 2.953, 6.559], [10.198, 10.871, 5.064], [4.307, 2.639, 8.743], [5.111, 1.12, 4.815], [2.853, 5.289, 7.236], [9.971, 4.771, 4.844], [6.254, 1.191, 2.52], [3.56, 0.629, 0.117], [5.869, 9.579, 4.494], [7.649, 0.318, 4.21], [8.071, 9.494, 6.293]], "Si": [[0.592, 2.892, 9.552], [5.915, 0.104, 3.808], [8.614, 10.865, 5.494], [4.7, 0.022, 10.12], [0.616, 5.964, 1.678], [4.823, 2.551, 5.509], [3.36, 5.334, 1.567]], "Ta": [[8.217, 1.407, 2.242], [5.611, 7.077, 8.393], [5.541, 5.082, 3.326], [0.601, 0.453, 3.547], [5.934, 3.354, 8.463], [2.824, 1.261, 7.858], [6.998, 8.079, 5.095], [2.405, 7.541, 10.208], [9.695, 7.75, 3.569], [1.515, 0.162, 10.95], [4.298, 8.565, 3.2], [9.336, 9.424, 0.458], [8.929, 8.839, 8.33], [9.237, 2.467, 7.442]], "Ti": [[9.477, 5.661, 6.501], [0.705, 9.836, 6.237], [10.45, 5.963, 10.277], [6.232, 8.268, 0.157], [1.774, 7.857, 4.382], [8.574, 4.75, 3.704], [7.158, 5.237, 0.067], [1.721, 6.544, 7.117], [7.784, 1.009, 10.229]]}}, "run_times": ["melt and quench on the learned potential PET-MAD-S 1.6 (with VASP's single points, to correct its pressure), 6 runs (96 to 102 atoms): 5,563 to 8,543 s each on 4 vCPUs (AMD EPYC, Intel Xeon).", "r²SCAN+rVV10 relaxation in VASP, 6 runs (96 to 102 atoms): 880 to 2,729 s each on 16 vCPUs (AMD EPYC).", "r²SCAN response to a field in VASP, 4 runs (96 to 102 atoms): 1,698 to 3,211 s each on 16 vCPUs (AMD EPYC, Intel Xeon).", "r²SCAN+rVV10 force constants in VASP, 4 runs (96 to 102 atoms): 815 to 1,132 s each on 16 vCPUs (AMD EPYC, Intel Xeon).", "r²SCAN+rVV10 elastic constants in VASP, 6 runs (96 to 102 atoms): 1,211 to 3,694 s each on 16 vCPUs (AMD EPYC).", "HSE06 levels in VASP, 4 runs (96 to 102 atoms): 177 to 398 s each on 16 vCPUs (AMD EPYC, Intel Xeon).", "r²SCAN optical spectrum in VASP, 4 runs (96 to 102 atoms): 564 to 1,026 s each on 16 vCPUs (AMD EPYC, Intel Xeon).", "r²SCAN response to a field in VASP (again, by damped steps, as the Born charges had missed their sum rule) (102 atoms): 4,417 s on 16 vCPUs (AMD EPYC)."]}